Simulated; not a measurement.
{"material": "Sr₀.₅Ca₀.₅Hf₀.₇₅Sn₀.₂₅O₃/Ba₀.₅Pb₀.₅HfO₃ on PbHfO₃(001)", "family": "junctions of perovskite oxides", "design": {"substrate": "PbHfO3", "face": "001", "first": "Sr0.5Ca0.5Hf0.75Sn0.25O3", "second": "Ba0.5Pb0.5HfO3"}, "junction": "Sr₀.₅Ca₀.₅Hf₀.₇₅Sn₀.₂₅O₃/Ba₀.₅Pb₀.₅HfO₃ on PbHfO₃(001)", "structure": "perovskite", "substrate": "PbHfO₃", "face": "(001)", "method": {"program": "dft", "version": "0.2.0 for most permittivities and relaxations of superlattices", "settings": "PAW at 520 eV. Each layer is relaxed in r²SCAN as a strained bulk crystal. Its band edges are those of a dielectric-dependent hybrid, which is PBE0 with its share of exact exchange set once to the inverse of the layer's electronic permittivity in r²SCAN. r²SCAN adds the shifts from a finer k-mesh and from spin–orbit coupling. The potentials at the atoms of an r²SCAN superlattice line up the two layers, whose middles are held while the interfaces relax, and the barriers are the mean of its two interfaces'."}, "check_against_measurements": {"summary": "The barrier for holes was compared with five measured junctions (Schafranek et al., 2011; Treske et al., 2015; Baniecki et al., 2017; Kim et al., 2019; Hoffmann et al., 2026), which are too few for a verdict. Two of the five are photoemission values that their authors think 0.3 and 0.4 eV too small, and two more junctions were left out since laboratories disagree. Its mean error was 0.58 eV in a value, more than the measured values' mean size of 0.34 eV, and 0.43 eV in a change between two junctions, which beats predicting no change (0.73 eV) only through one of the five. Two barriers calculated as 1.1 eV were measured as 0.16 and 0.30 eV, and one calculated as −0.54 eV as 0.15 eV. HSE06, which hadn't been chosen beforehand, did better on the same five, with 0.37 eV in a value and 0.16 eV in a change. The barrier for electrons did worse than predicting no change, with a mean error of 1.2 eV on six junctions, whose values were derived from valence offsets and gaps, or from tunnelling fits that their authors call underestimates (Kim et al., 2017 and 2019; Cho et al., 2021). Alloys and the gaps are unchecked.", "properties": {"barrier for holes": {"bar": "missed, with too few cases, an error in a change of 0.43 eV, against a bar of 0.35 and 0.73 for predicting no change, and an error in a value of 0.58 eV, against a bar of 0.17", "least_change_taken_as_resolved": "0.75 eV"}}, "failed": {"barrier for electrons": "an error in a change of 0.83 eV, against a bar of 0.13 and 0.27 for predicting no change"}}, "warnings": "An alloy is one small ordered cell, the interfaces are undoped, and the atoms don't vibrate. Whether a layer could be grown, or would relax its strain, separate or take another structure, is untested. Each bulk layer keeps a centre of inversion, so a ferroelectric is calculated unpolarised. The superlattice's free planes can polarise. In five junctions with a titanate, barring their moves in the plane changed the r²SCAN line-up by up to 0.05 eV. Relaxed in the DFT code's r²SCAN, eleven alloys' lattice constants lay from 0.1% below to 0.8% above the interpolated ones, so an alloy's strains can be out by that much. Two B cations in equal amounts are in rock-salt order, whose gap may be far from a random alloy's. The layers share an AO plane at one interface and a BO₂ plane at the other, and the barriers are the mean of the two. Those planes leave no charge even where the cations' valences differ, so any electron gas is left out.", "definitions": "The barrier for electrons is the second layer's conduction edge less the first's, and that for holes is the first's valence edge less the second's. Of the four methods, the last is the result, and the only one that the check against measurements speaks of. The substrate only sets the lattice in the plane. Strain is positive under tension, against a lattice that in an alloy is interpolated linearly between calculated ones.", "barriers_from_the_first_layer_into_the_second_eV": {"r²SCAN": {"electrons": -0.273, "holes": -0.478}, "HSE06": {"electrons": -0.245, "holes": -0.759}, "dielectric-dependent hybrid": {"electrons": -0.388, "holes": -1.003}, "that hybrid with spin–orbit coupling": {"electrons": -0.983, "holes": -0.981}}, "calculated_alignment": "straddling (type I)", "layers": [{"material": "Sr₀.₅Ca₀.₅Hf₀.₇₅Sn₀.₂₅O₃", "is_an_ordered_model_of_an_alloy": true, "strains_along_the_cell_vectors_in_the_plane_percent": [2.05, 2.05], "principal_strains_in_the_plane_percent": [2.05, 2.05], "strain_along_the_growth_percent": -1.06, "mean_bonds_A": {"Hf–O": 2.096, "Sn–O": 2.088}, "mean_B_O_B_angles_degrees": {"in the plane": 154.3, "across the plane": 150.0}, "electronic_permittivity_r2scan": 4.03, "share_of_exact_exchange": 0.248, "orbitals_of_the_edges_r2scan": {"valence": {"O 2p": 0.985, "Hf 5p": 0.006, "Hf 4f": 0.006}, "conduction": {"O 2s": 0.219, "O 2p": 0.133, "Hf 6s": 0.075, "Hf 5d": 0.132, "Sn 5s": 0.272, "Sr 5s": 0.082, "Ca 4s": 0.075}}, "gap_eV": {"r²SCAN": 4.679, "HSE06": 5.683, "dielectric-dependent hybrid": 6.4, "that hybrid with spin–orbit coupling": 6.373}, "structure_before_relaxing_A": {"symbols": ["O", "O", "O", "O", "O", "O", "O", "O", "O", "O", "O", "O", "Hf", "Hf", "Hf", "Sn", "Sr", "Ca", "Sr", "Ca"], "cell": [[5.814, 0.0, 0.0], [0.0, 5.814, 0.0], [0.0, 0.0, 7.959322]], "positions": [[1.30815, 1.59885, -0.198977], [4.21515, 1.30815, 0.198977], [1.59885, 4.50585, -0.198977], [4.50585, 4.21515, 0.198977], [0.290708, 0.0, 1.989831], [2.616292, 2.907, 1.989831], [1.30815, 1.59885, 4.178639], [4.21515, 1.30815, 3.780684], [1.59885, 4.50585, 4.178639], [4.50585, 4.21515, 3.780684], [-0.290708, 0.0, 5.969492], [3.197708, 2.907, 5.969492], [0.0, 0.0, 0.0], [2.907, 2.907, 0.0], [0.0, 0.0, 3.979661], [2.907, 2.907, 3.979661], [2.907, 0.0, 1.989831], [0.0, 2.907, 1.989831], [2.907, 0.0, 5.969492], [0.0, 2.907, 5.969492]]}, "structure_after_relaxing_A": {"symbols": ["O", "O", "O", "O", "O", "O", "O", "O", "O", "O", "O", "O", "Hf", "Hf", "Hf", "Sn", "Sr", "Ca", "Sr", "Ca"], "cell": [[5.814, 0.0, 0.0], [0.0, 5.814, 0.0], [0.001296, 0.018973, 7.971579]], "positions": [[1.221251, 1.711008, 7.563083], [4.141043, 1.236163, 0.283671], [1.674254, 4.59681, 7.687908], [4.594045, 4.121965, 0.408496], [0.449576, 0.259364, 1.993294], [2.356756, 2.955313, 2.006155], [1.233797, 1.687407, 4.401484], [4.160523, 1.267459, 3.690562], [1.654773, 4.565514, 4.281017], [4.581499, 4.145566, 3.570095], [5.36572, -0.240391, 5.978285], [3.458541, 2.87766, 5.965425], [0.0, -0.0, -0.0], [2.907, 2.907, 0.0], [0.000648, 0.009486, 3.98579], [2.907648, 2.916486, 3.98579], [2.93571, -0.186807, 2.002816], [-0.050712, 2.694235, 2.005156], [2.879586, 0.20578, 5.968763], [0.052009, 3.138738, 5.966423]]}}, {"material": "Ba₀.₅Pb₀.₅HfO₃", "is_an_ordered_model_of_an_alloy": true, "strains_along_the_cell_vectors_in_the_plane_percent": [-0.8, -0.8], "principal_strains_in_the_plane_percent": [-0.8, -0.8], "strain_along_the_growth_percent": 0.96, "mean_bonds_A": {"Hf–O": 2.082}, "mean_B_O_B_angles_degrees": {"in the plane": 166.8, "across the plane": 165.7}, "electronic_permittivity_r2scan": 4.99, "share_of_exact_exchange": 0.201, "orbitals_of_the_edges_r2scan": {"valence": {"O 2p": 0.783, "Pb 6s": 0.209}, "conduction": {"O 2s": 0.013, "O 2p": 0.027, "Hf 5d": 0.846, "Pb 6p": 0.111}}, "gap_eV": {"r²SCAN": 3.928, "HSE06": 4.68, "dielectric-dependent hybrid": 5.01, "that hybrid with spin–orbit coupling": 4.409}, "structure_before_relaxing_A": {"symbols": ["O", "O", "O", "O", "O", "O", "O", "O", "O", "O", "O", "O", "Hf", "Hf", "Hf", "Hf", "Ba", "Pb", "Ba", "Pb"], "cell": [[5.814, 0.0, 0.0], [0.0, 5.814, 0.0], [0.0, 0.0, 8.328135]], "positions": [[1.30815, 1.59885, -0.208221], [4.21515, 1.30815, 0.208221], [1.59885, 4.50585, -0.208221], [4.50585, 4.21515, 0.208221], [0.290675, 0.0, 2.082034], [2.616325, 2.907, 2.082034], [1.30815, 1.59885, 4.372289], [4.21515, 1.30815, 3.955846], [1.59885, 4.50585, 4.372289], [4.50585, 4.21515, 3.955846], [-0.290675, 0.0, 6.246101], [3.197675, 2.907, 6.246101], [0.0, 0.0, 0.0], [2.907, 2.907, 0.0], [0.0, 0.0, 4.164068], [2.907, 2.907, 4.164068], [2.907, 0.0, 2.082034], [0.0, 2.907, 2.082034], [2.907, 0.0, 6.246101], [0.0, 2.907, 6.246101]]}, "structure_after_relaxing_A": {"symbols": ["O", "O", "O", "O", "O", "O", "O", "O", "O", "O", "O", "O", "Hf", "Hf", "Hf", "Hf", "Ba", "Pb", "Ba", "Pb"], "cell": [[5.814, 0.0, 0.0], [0.0, 5.814, 0.0], [0.0, 0.0, 8.367765]], "positions": [[1.320492, 1.586516, 8.1669], [4.218988, 1.311975, 0.000344], [1.595012, 4.502025, 8.367421], [4.493508, 4.227484, 0.200865], [0.124324, 0.230404, 2.091941], [2.676165, 2.78306, 2.091941], [1.320492, 1.586516, 4.384748], [4.218988, 1.311975, 4.183538], [1.595012, 4.502025, 4.184227], [4.493508, 4.227484, 3.983017], [5.689676, -0.230404, 6.275824], [3.137835, 3.03094, 6.275824], [0.0, 0.0, -0.0], [2.907, 2.907, -0.0], [0.0, 0.0, 4.183883], [2.907, 2.907, 4.183883], [2.949526, -0.042658, 2.091941], [0.139103, 2.767543, 2.091941], [2.864474, 0.042658, 6.275824], [-0.139103, 3.046457, 6.275824]]}}], "superlattice": {"thicknesses_A": {"Ba₀.₅Pb₀.₅HfO₃": 23.0, "Sr₀.₅Ca₀.₅Hf₀.₇₅Sn₀.₂₅O₃": 25.9}, "atoms_held": [1, 3, 6, 8, 11, 14, 17, 20, 23, 26, 29, 31, 34, 36, 39, 42, 45, 48, 51, 53, 56, 59, 63, 66, 70, 73, 76, 79, 82, 85, 89, 92, 95, 98, 102, 105, 108, 111, 115, 118], "structure_before_relaxing_A": {"symbols": ["O", "O", "O", "O", "O", "O", "O", "O", "O", "O", "O", "O", "O", "O", "O", "O", "O", "O", "O", "O", "O", "O", "O", "O", "O", "O", "O", "O", "O", "O", "O", "O", "O", "Hf", "Hf", "Hf", "Hf", "Hf", "Hf", "Hf", "Hf", "Hf", "Hf", "Hf", "Ba", "Ba", "Ba", "Pb", "Pb", "Pb", "Ba", "Ba", "Pb", "Pb", "Pb", "O", "O", "O", "O", "O", "O", "O", "O", "O", "O", "O", "O", "O", "O", "O", "O", "O", "O", "O", "O", "O", "O", "O", "O", "O", "O", "O", "O", "O", "O", "O", "O", "O", "O", "O", "O", "O", "O", "O", "Hf", "Hf", "Hf", "Hf", "Hf", "Hf", "Hf", "Hf", "Hf", "Hf", "Sn", "Sn", "Sn", "Sr", "Sr", "Sr", "Ca", "Ca", "Ca", "Sr", "Sr", "Sr", "Sr", "Ca", "Ca", "Ca"], "cell": [[5.814, 0.0, 0.0], [0.0, 5.814, 0.0], [0.004212, 0.061662, 48.918986]], "positions": [[1.324704, 1.648178, 48.71812], [1.320492, 1.586516, 8.1669], [1.320492, 1.586516, 16.534665], [4.218988, 1.311975, 8.368109], [4.218988, 1.311975, 16.735874], [1.599224, 4.563687, 48.918641], [1.595012, 4.502025, 8.367421], [1.595012, 4.502025, 16.735186], [4.493508, 4.227484, 8.56863], [4.493508, 4.227484, 16.936395], [0.124324, 0.230404, 2.091941], [0.124324, 0.230404, 10.459706], [0.124324, 0.230404, 18.827471], [2.676165, 2.78306, 2.091941], [2.676165, 2.78306, 10.459706], [2.676165, 2.78306, 18.827471], [1.320492, 1.586516, 4.384748], [1.320492, 1.586516, 12.752513], [1.320492, 1.586516, 21.120278], [4.218988, 1.311975, 4.183538], [4.218988, 1.311975, 12.551303], [4.218988, 1.311975, 20.919068], [1.595012, 4.502025, 4.184227], [1.595012, 4.502025, 12.551992], [1.595012, 4.502025, 20.919757], [4.493508, 4.227484, 3.983017], [4.493508, 4.227484, 12.350782], [4.493508, 4.227484, 20.718547], [5.689676, 5.583596, 6.275824], [5.689676, 5.583596, 14.643589], [3.137835, 3.03094, 6.275824], [3.137835, 3.03094, 14.643589], [3.137835, 3.03094, 23.011354], [-0.0, 0.0, -0.0], [5.814, 5.814, 8.367765], [5.814, 5.814, 16.73553], [2.907, 2.907, 8.367765], [2.907, 2.907, 16.73553], [5.814, 5.814, 4.183883], [5.814, 5.814, 12.551648], [5.814, 5.814, 20.919413], [2.907, 2.907, 4.183883], [2.907, 2.907, 12.551648], [2.907, 2.907, 20.919413], [2.949526, 5.771342, 2.091941], [2.949526, 5.771342, 10.459706], [2.949526, 5.771342, 18.827471], [0.139103, 2.767543, 2.091941], [0.139103, 2.767543, 10.459706], [0.139103, 2.767543, 18.827471], [2.864474, 0.042658, 6.275824], [2.864474, 0.042658, 14.643589], [5.674897, 3.046457, 6.275824], [5.674897, 3.046457, 14.643589], [5.674897, 3.046457, 23.011354], [1.220279, 1.696778, 24.595752], [1.221575, 1.715751, 32.567331], [1.222871, 1.734724, 40.53891], [4.141367, 1.240906, 25.287919], [4.142663, 1.259879, 33.259498], [4.143959, 1.278852, 41.231077], [4.141043, 1.236163, 0.283671], [1.673282, 4.58258, 24.720577], [1.674578, 4.601553, 32.692156], [1.675874, 4.620526, 40.663735], [4.594369, 4.126708, 25.412744], [4.595665, 4.145681, 33.384323], [4.596961, 4.164654, 41.355902], [4.594045, 4.121965, 0.408496], [0.4499, 0.264107, 26.997542], [0.451196, 0.28308, 34.969121], [0.452492, 0.302053, 42.9407], [2.35708, 2.960056, 27.010403], [2.358376, 2.979029, 34.981982], [2.359672, 2.998002, 42.953561], [1.234121, 1.69215, 29.405732], [1.235417, 1.711123, 37.377311], [1.236713, 1.730096, 45.34889], [4.160847, 1.272202, 28.69481], [4.162143, 1.291175, 36.666389], [4.163439, 1.310148, 44.637968], [1.655097, 4.570257, 29.285265], [1.656393, 4.58923, 37.256844], [1.657689, 4.608203, 45.228423], [4.581823, 4.150309, 28.574343], [4.583119, 4.169282, 36.545922], [4.584415, 4.188255, 44.517501], [5.364748, 5.559379, 23.010954], [5.366044, 5.578352, 30.982533], [5.36734, 5.597325, 38.954112], [5.368636, 5.616298, 46.925691], [3.458865, 2.882403, 30.969673], [3.460161, 2.901376, 38.941252], [3.461457, 2.920349, 46.912831], [5.814324, 5.818743, 25.004248], [5.81562, 5.837716, 32.975827], [5.816916, 5.856689, 40.947406], [2.907324, 2.911743, 25.004248], [2.90862, 2.930716, 32.975827], [2.909916, 2.949689, 40.947406], [2.907, 2.907, -0.0], [5.814972, 5.828229, 28.990038], [5.816268, 5.847202, 36.961617], [5.817564, 5.866175, 44.933196], [2.907972, 2.921229, 28.990038], [2.909268, 2.940202, 36.961617], [2.910564, 2.959175, 44.933196], [2.936034, 5.631936, 27.007064], [2.93733, 5.650909, 34.978643], [2.938626, 5.669882, 42.950222], [5.763612, 2.698978, 27.009404], [5.764908, 2.717951, 34.980983], [5.766204, 2.736924, 42.952562], [2.878614, 0.19155, 23.001432], [2.87991, 0.210523, 30.973011], [2.881206, 0.229496, 38.94459], [2.882502, 0.248469, 46.916169], [0.052333, 3.143481, 30.970671], [0.053629, 3.162454, 38.94225], [0.054925, 3.181427, 46.913829]]}, "structure_after_relaxing_A": {"symbols": ["O", "O", "O", "O", "O", "O", "O", "O", "O", "O", "O", "O", "O", "O", "O", "O", "O", "O", "O", "O", "O", "O", "O", "O", "O", "O", "O", "O", "O", "O", "O", "O", "O", "Hf", "Hf", "Hf", "Hf", "Hf", "Hf", "Hf", "Hf", "Hf", "Hf", "Hf", "Ba", "Ba", "Ba", "Pb", "Pb", "Pb", "Ba", "Ba", "Pb", "Pb", "Pb", "O", "O", "O", "O", "O", "O", "O", "O", "O", "O", "O", "O", "O", "O", "O", "O", "O", "O", "O", "O", "O", "O", "O", "O", "O", "O", "O", "O", "O", "O", "O", "O", "O", "O", "O", "O", "O", "O", "O", "Hf", "Hf", "Hf", "Hf", "Hf", "Hf", "Hf", "Hf", "Hf", "Hf", "Sn", "Sn", "Sn", "Sr", "Sr", "Sr", "Ca", "Ca", "Ca", "Sr", "Sr", "Sr", "Sr", "Ca", "Ca", "Ca"], "cell": [[5.814, 0.0, 0.0], [0.0, 5.814, 0.0], [0.004212, 0.061662, 48.918986]], "positions": [[1.276367, 1.697635, 48.571954], [1.320492, 1.586516, 8.1669], [1.318176, 1.58639, 16.52031], [4.218988, 1.311975, 8.368109], [4.231744, 1.32867, 16.776771], [1.630996, 4.590814, 48.683542], [1.595012, 4.502025, 8.367421], [1.59366, 4.505254, 16.691707], [4.493508, 4.227484, 8.56863], [4.482403, 4.236534, 16.936722], [0.188052, -0.105041, 2.094356], [0.124324, 0.230404, 10.459706], [0.195614, 0.213256, 18.823411], [2.723336, 2.871159, 2.084136], [2.676165, 2.78306, 10.459706], [2.603858, 2.825334, 18.824671], [1.437794, 1.45298, 4.383646], [1.320492, 1.586516, 12.752513], [1.345625, 1.584262, 21.173223], [4.271838, 1.347029, 4.139791], [4.218988, 1.311975, 12.551303], [4.242811, 1.339744, 20.778139], [1.516867, 4.408478, 4.280316], [1.595012, 4.502025, 12.551992], [1.63716, 4.548416, 21.090931], [4.457512, 4.246483, 3.972334], [4.493508, 4.227484, 12.350782], [4.48094, 4.263449, 20.627466], [5.654678, 5.573233, 6.277404], [5.689676, 5.583596, 14.643589], [3.171152, 3.023136, 6.275501], [3.137835, 3.03094, 14.643589], [3.229865, 2.897117, 22.969554], [-0.012483, 0.062837, -0.006864], [5.814, 5.814, 8.367765], [5.817281, 5.802465, 16.734289], [2.907, 2.907, 8.367765], [2.893203, 2.9113, 16.738514], [5.818235, 5.85335, 4.18972], [5.814, 5.814, 12.551648], [5.810072, 5.774199, 20.920387], [2.864584, 2.899132, 4.172101], [2.907, 2.907, 12.551648], [2.949098, 2.924833, 20.918741], [2.91237, 5.802539, 2.119786], [2.949526, 5.771342, 10.459706], [2.943817, 5.773044, 18.824269], [-0.099155, 3.170113, 2.128804], [0.139103, 2.767543, 10.459706], [0.097581, 2.709716, 18.791295], [2.869884, 0.036788, 6.280661], [2.864474, 0.042658, 14.643589], [5.650854, 3.090095, 6.276527], [5.674897, 3.046457, 14.643589], [5.876919, 2.73683, 22.940602], [1.30092, 1.63469, 24.677531], [1.221575, 1.715751, 32.567331], [1.222492, 1.736806, 40.53227], [4.209098, 1.286583, 25.285622], [4.142663, 1.259879, 33.259498], [4.141626, 1.281474, 41.228002], [4.137216, 1.225907, 0.123729], [1.729124, 4.616654, 24.777888], [1.674578, 4.601553, 32.692156], [1.674121, 4.623667, 40.667813], [4.591921, 4.151791, 25.407817], [4.595665, 4.145681, 33.384323], [4.594963, 4.169254, 41.359074], [4.573559, 4.142036, 0.280078], [0.44166, 0.254813, 26.998625], [0.451196, 0.28308, 34.969121], [0.447801, 0.321117, 42.940914], [2.360809, 2.953868, 27.021038], [2.358376, 2.979029, 34.981982], [2.356657, 2.990875, 42.950944], [1.235276, 1.688965, 29.402067], [1.235417, 1.711123, 37.377311], [1.218029, 1.749803, 45.365713], [4.167491, 1.2719, 28.69746], [4.162143, 1.291175, 36.666389], [4.14854, 1.309538, 44.658021], [1.659895, 4.570226, 29.29139], [1.656393, 4.58923, 37.256844], [1.661513, 4.628639, 45.199238], [4.587551, 4.143786, 28.572537], [4.583119, 4.169282, 36.545922], [4.580654, 4.196624, 44.521749], [5.46113, 5.87771, 22.965498], [5.364549, 5.574678, 30.983565], [5.36734, 5.597325, 38.954112], [5.409724, 5.610927, 46.930459], [3.461129, 2.880305, 30.971462], [3.460161, 2.901376, 38.941252], [3.428045, 2.966686, 46.902699], [5.837728, 5.750018, 25.011602], [5.81562, 5.837716, 32.975827], [5.815686, 5.862699, 40.946868], [2.924562, 2.903615, 25.020202], [2.90862, 2.930716, 32.975827], [2.908637, 2.951674, 40.94637], [2.908085, 2.923629, -0.005987], [5.816281, 5.817328, 28.993125], [5.816268, 5.847202, 36.961617], [5.819408, 5.87607, 44.930434], [2.911757, 2.922643, 28.993316], [2.909268, 2.940202, 36.961617], [2.896656, 2.964248, 44.93051], [2.936663, 5.653933, 26.994597], [2.93733, 5.650909, 34.978643], [2.937044, 5.673943, 42.952046], [5.766983, 2.657927, 27.019095], [5.764908, 2.717951, 34.980983], [5.762213, 2.750211, 42.960211], [2.894864, 0.113142, 22.934979], [2.880867, 0.21182, 30.973596], [2.881206, 0.229496, 38.94459], [2.894534, 0.225496, 46.921199], [0.053787, 3.13799, 30.970468], [0.053629, 3.162454, 38.94225], [0.02196, 3.205307, 46.950153]]}}, "run_times": ["r²SCAN relaxation of a strained layer in the DFT code, 4 runs (20 atoms): 76 to 118 s each on 16 vCPUs (AMD EPYC).", "r²SCAN bands and permittivity of a strained layer in the DFT code, 2 runs (20 atoms): 157 to 206 s each on 16 vCPUs (AMD EPYC).", "r²SCAN, HSE06, dielectric-dependent hybrid and spin–orbit levels of a strained layer in the DFT code, 2 runs (20 atoms): 319 to 387 s each on 16 vCPUs (Intel Xeon).", "r²SCAN relaxation of the superlattice (120 atoms): 453 s on 16 vCPUs (AMD EPYC)."]}